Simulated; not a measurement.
{"fragment": "OH", "formula": "HO", "covered_by": "(Cp)*, 3 in the cell, or 1.9 a nm²", "abbreviations": {"Cp": "cyclopentadienyl, C5H5"}, "face": "Ir(111)", "about": "Part of a network of reactions for the thermal atomic layer deposition of Ir on itself. The slab was cut from the crystal at rev-vdW-DF2's lattice (a = 3.859 Å), and is 11.1 Å thick, with its lowest 67% of atoms held. In rev-vdW-DF2's tests of this slab with Cl, CO and an adatom, a finer k-mesh than the energies' moved an energy of adsorption by up to 0.02 eV (1.0%), a wider cell (where the site was the same) by 0.05 eV (2.3%), and more held layers by 0.06 eV (2.9%), where the percentages are of those energies' mean size.", "method": "Plane-wave PAW DFT in our DFT code. rev-vdW-DF2 made the structures and vibrations, from starts that learned potentials proposed, and r²SCAN+rVV10, optB88-vdW and RPBE are single points on those structures. optB88-vdW is close kin to rev-vdW-DF2, so their agreement shows little. RPBE has no dispersion, so it binds large fragments too weakly, to the slab and to each other. A star marks what is adsorbed. Energies are electronic, with no zero-point energy unless they say so. PET-MAD ran with D3 dispersion. The slab is Ir150, with its lowest 100 atoms held, in a cell of 1.61 nm² by 27.5 Å, with a dipole correction. Its k-mesh is 2×2 shifted for structures and 3×3 shifted for energies, which are extrapolated from a Gaussian smearing of 0.2 eV. Each energy had a search for lower electronic states. rev-vdW-DF2's also tested for a magnet, and the other methods have spin only where it found one. In a bond or a structure the slab's atoms are marked (s) and the layer's (l), and z is from the slab's highest atom under the layer alone. Atoms count as bonded within 1.22 times the sum of their covalent radii plus 0.1 Å, and hollows of different stacking aren't told apart. Wavenumbers are with the slab held still, so by the reduced mass the stretch of a bond to one of its atoms is too low, by up to about half where that atom is much the lighter. The layer is held still too, so the stretch of a heavy atom's bond to one of its light atoms can be several times too low. The layer's copies are spectators, and whatever the equation names is added to them. Every structure has that same count, which stay whole on the slab but are arranged anew, and its energy is taken against the layer alone, as its own search arranged it, which needn't be the lowest way. What is added can squeeze the spectators into the rest of a small cell, which can cost more than on a wide face at this coverage. Only a metal atom that is added, bare or in a complex, may bond to spectators, and not if one of its ligands is their like. Any other bond to one counts as another species, and so as another step. Whether such a layer would form, or last at a process's temperature, isn't tested here.", "the_layer_alone_in_rev-vdW-DF2": {"copies_by_their_bonds": {"C to 1 Ir (×5)": 3}}, "known_errors": ["Against 9 binding energies of H, O and small molecules on Ru, Rh and Ir, derived from measurements, the mean absolute error was 0.33 eV (29% of the mean size) in rev-vdW-DF2, 0.49 (43%) in r²SCAN+rVV10, 0.33 (29%) in optB88-vdW and 0.29 (25%) in RPBE. In rev-vdW-DF2, all of them were too strong. RPBE's error is mostly that of NH₃ and two alkanes, which it binds too weakly or not at all. In rev-vdW-DF2, 7 differences between them of over 0.2 eV (0.61 on average) were 25% off, and 100% had the right sign. So rev-vdW-DF2 missed our pass mark (0.2 eV and 25%, with differences under 50% off and 85% right in sign). Trends between faces are barely tested. No measured case had a halogen, a precursor or a large ligand, or was on Mo or a compound.", "That check is of clean faces. Among spectators only two values were checked, water's binding among O on Ru and CO's barrier to burning among O on Rh (with 0.44 of a layer, against the measured 0.5), and the mean absolute error was 0.18 eV (20% of the mean size) in rev-vdW-DF2, 0.33 (37%) in r²SCAN+rVV10, 0.18 (21%) in optB88-vdW and 0.27 (30%) in RPBE. These are too few for a pass.", "A lower arrangement may exist. A fragment that is no step's reactant has seldom had such a start.", "Of 161 random states and tops on covered faces, a search twice as long from another seed found one lower by over 0.1 eV for 29 (18%), by 1.12 eV at most, and only a higher one for 25. It found one for 1 of the 2 that had none.", "In 14 random cases with no spin in the narrower cells, VASP's r²SCAN+rVV10 gave the saddles' heights over their two ends within 0.008 eV of this program's on average (1.0% of their mean size), and 0.04 eV at worst."], "search": "The learned potential PET-MAD relaxed 73 starts, and then 32 changes to the lowest. Some were set aside, as it bonded to a spectator (5 starts); a spectator broke up (2 starts). Another learned potential relaxed the lowest again. DFT relaxed 4 of the proposed structures.", "reaction": "H2O(g) → OH* + 0.5 H2(g)", "its_energy_eV": {"covered": {"rev-vdW-DF2": 0.11, "r²SCAN+rVV10": 0.01, "optB88-vdW": 0.06, "RPBE": 0.6, "range": "0.59 eV, 303% of their mean size (0.10 eV without RPBE)", "signs": "too near zero to tell"}, "clean": {"rev-vdW-DF2": 0.2, "r²SCAN+rVV10": 0.1, "optB88-vdW": 0.18, "RPBE": 0.67}}, "rise_from_the_clean_face_eV": {"rev-vdW-DF2": -0.09, "r²SCAN+rVV10": -0.08, "optB88-vdW": -0.12, "RPBE": -0.07, "range": "0.05 eV, of values near zero (0.04 eV without RPBE)", "signs": "agree"}, "in_rev-vdW-DF2": {"bonded": "O to 1 Ir", "bonded_on_the_clean_face": "O to 2 Ir", "bonds_to_the_slab_Å": {"O1–Ir(s)": [2.02]}, "own_bonds_Å": {"O1–H2": 0.98}, "bader_charge_e": -0.48, "bader_charges_e": {"O1": -0.99, "H2": 0.51}, "work_function_eV": {"the_layer_alone": 4.04, "with_it": 4.13}, "wavenumbers_cm-1": "155 167 242 459 873 3612", "to_the_nearest_spectators_Å": ["O1–H(l) 2.32", "O1–H(l) 2.37", "H2–H(l) 3.12"], "structure_Å": "O1 0.00 0.00 1.92; H2 -0.05 -0.95 2.15; Ir(s) 0.03 0.06 -0.11; H(l) -1.98 1.13 2.34; H(l) 1.95 1.28 2.34; H(l) -1.92 -3.43 2.40"}, "notes": ["Some of the clean face's values are from a cell of another width."], "run_times": ["a search for a fragment's layers with the learned potential PET-MAD (230 atoms): 4,885 s on 16 vCPUs (AMD EPYC).", "anneals by molecular dynamics, and relaxations with a learned potential, and not DFT (180 atoms): 146 s on one shared H100.", "relaxations with a learned potential, and not DFT, 2 runs (180 to 182 atoms): 1 to 2 s each on one shared H100.", "rev-vdW-DF2 relaxation of a slab in our DFT code, 9 runs (180 to 182 atoms): 192 to 403 s each on 16 vCPUs (AMD EPYC, Intel Xeon).", "a run of our DFT code that needed more memory, 3 runs (180 to 182 atoms): 295 to 474 s each on 16 vCPUs (AMD EPYC, Intel Xeon).", "rev-vdW-DF2 single point on a slab in our DFT code, with a search for lower electronic states, 3 runs (180 to 182 atoms): 884 to 2,107 s each on 32 vCPUs (AMD EPYC, Intel Xeon).", "a search for a fragment's poses with the learned potential PET-MAD (152 atoms): 222 s on 16 vCPUs (AMD EPYC).", "a search for a fragment's poses among spectators with the learned potential PET-MAD (182 atoms): 541 s on 16 vCPUs (AMD EPYC).", "r²SCAN+rVV10 single point on a slab in our DFT code, with a search for lower electronic states, 2 runs (180 to 182 atoms): 837 to 1,218 s each on 16 vCPUs (Intel Xeon).", "optB88-vdW single point on a slab in our DFT code, with a search for lower electronic states, 2 runs (180 to 182 atoms): 230 to 444 s each on 16 vCPUs (AMD EPYC, Intel Xeon).", "RPBE single point on a slab in our DFT code, with a search for lower electronic states, 2 runs (180 to 182 atoms): 211 to 559 s each on 16 vCPUs (AMD EPYC, Intel Xeon).", "rev-vdW-DF2 single point on a slab in our DFT code, with a search for lower electronic states (180 atoms): 213 s on 16 vCPUs (Intel Xeon).", "rev-vdW-DF2 force constants of an adsorbate by finite differences in our DFT code (182 atoms): 1,207 s on 16 vCPUs (Intel Xeon)."]}